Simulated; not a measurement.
{"formula": "B8O", "space_group": "P2_1/m", "property": "orbital make-up of the electronic states", "method": {"name": "r²SCAN, with Löwdin's projections of the states", "program": "our DFT code", "known_error": "In our tests on 61 crystals, our DFT code and VASP agreed within 0.05 eV on a centre and 1 point on a share nine times in ten, but another choice of orbitals often changes a share by 10 to 60% of itself, and typically moves a centre by 0.1 eV, or by 0.3 for an early metal's d and 0.7 for a metal's p."}, "notes": ["Our DFT code projects the states on free atoms' orbitals, made orthogonal by Löwdin's method, and our own script averages over energy, so counts and shares are approximate.", "A shell's centre is the mean energy of the middle 80% of its filled states, over all its element's atoms, and its marks are the means around their 10% and 90% points. Its count includes its share of the bonds, so a formally empty shell has one too.", "Energies are from the valence-band top, and states are counted down to −12 eV. A shell may have gaps between its marks, so its centre is a mean and needn't be a level. Weight in a distant band can pull a mark far out, and the centre too.", "The shares of the highest filled and the lowest empty state are means over any states that are degenerate with them. Those within 0.3 eV can differ, since a flatter band nearby can outweigh that state.", "The rest of the states lies in shells that aren't named, such as most elements' outer s, or in no orbital, as between the atoms.", "The remaining notes are on the crystal's structure and ground state.", "The gap in r²SCAN is typically 20 to 30% too narrow, by our tests."], "caution": "Some of these results are doubtful; see the notes after them.", "structure": {"cell": {"a": 7.336, "b": 5.301, "c": 10.24, "beta": 92.39}, "sites": [["B", "2e", 0.0318, 0.25, 0.1989], ["B", "2e", 0.0452, 0.25, 0.6871], ["B", "2e", 0.2424, 0.25, 0.7965], ["B", "2e", 0.2439, 0.25, 0.9609], ["B", "2e", 0.2488, 0.25, 0.2963], ["B", "2e", 0.2492, 0.25, 0.4611], ["B", "2e", 0.4508, 0.25, 0.0633], ["B", "2e", 0.4498, 0.25, 0.5669], ["B", "4f", 0.0759, 0.0847, 0.0456], ["B", "4f", 0.0807, 0.0806, 0.5433], ["B", "4f", 0.1764, 0.5302, 0.6989], ["B", "4f", 0.1858, 0.5106, 0.1986], ["B", "4f", 0.3086, 0.5121, 0.0567], ["B", "4f", 0.3092, 0.5156, 0.5584], ["B", "4f", 0.4116, 0.0802, 0.7139], ["B", "4f", 0.4173, 0.0837, 0.2094], ["O", "2e", 0.6282, 0.25, 0.5032], ["O", "2e", 0.6314, 0.25, 0.0035], ["O", "2e", 0.8666, 0.25, 0.7429]], "relaxed_in": "r²SCAN", "starting_structure": "a calculated one from the Materials Project"}, "values": {"filled_shells": {"B 2p": {"electrons_per_atom": 2.1, "centre_eV": -4.34, "lower_mark_eV": -9.9, "upper_mark_eV": -1.0}, "O 2p": {"electrons_per_atom": 4.7, "centre_eV": -7.08, "lower_mark_eV": -10.5, "upper_mark_eV": -2.5}}, "shares_within_0.3_eV_of_the_valence_band_top_percent": {"B 2p": 86, "O 2p": 9, "the rest": 5}, "shares_within_0.3_eV_of_the_conduction_band_bottom_percent": {"B 2p": 68, "O 2p": 1, "the rest": 32}, "shares_of_the_highest_filled_state_percent": {"B 2p": 80, "O 2p": 17, "the rest": 3}, "shares_of_the_lowest_empty_state_percent": {"B 2p": 64, "O 2p": 1, "the rest": 35}}, "ground_state": {"method": "r²SCAN", "program": "our DFT code", "energy_above_hull_meV_per_atom": 20, "magnetic_order": "none"}, "notes_on_the_results": {"notes": ["What a shell has below the lowest energy that is counted, as in the 2s bands of N, O and F, is left out, so its count can be short. That limit may run through a band here, so the marks and centres of O 2p may depend on it."]}, "run_times": {"this_property": ["Our DFT code, r²SCAN single point with density of states (54 atoms, 60 k-points, 528-point k-mesh for the density of states): 1.8 min on 16 vCPUs (Intel Xeon)."]}}